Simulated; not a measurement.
{"formula": "Ba2Cu2ZrSe5", "space_group": "C2/m", "property": "refractive index and optical absorption", "method": {"name": "r²SCAN+rVV10 by independent particles, moved to HSE06's gap, without excitons, local fields, phonons or spin–orbit coupling", "program": "dft", "known_error": "In our tests on 54 crystals with direct gaps over 1.2 eV, it missed the refractive index measured below the gap by 3% on average, while Abbe numbers were about a quarter too high, and absorption near the edge was often only half the measured."}, "notes": ["The onsets share the error of HSE06's gap. In our tests on nine compounds of Cu with an early transition metal, HSE06 was usually too wide, by 0.3 eV on average, and in two such oxides of Ag it was within 0.25.", "The remaining notes are on the crystal's structure and ground state.", "r²SCAN+rVV10 puts Cu's and Ag's filled d levels too high, so such a compound's gap is typically 0.6 to 1.1 eV too narrow, and can close."], "caution": "Some of these results are doubtful; see the notes after them.", "structure": {"cell": {"a": 14.056, "b": 4.104, "c": 9.487, "beta": 115.69}, "sites": [["Ba", "4i", 0.1762, 0, 0.7016], ["Cu", "4i", 0.4505, 0, 0.7167], ["Zr", "2a", 0, 0, 0], ["Se", "2d", 0, 0.5, 0.5], ["Se", "4i", 0.1459, 0, 0.3031], ["Se", "4i", 0.3852, 0, 0.0521]], "relaxed_in": "r²SCAN+rVV10", "starting_structure": "a calculated one, made by putting other elements into a structure from the Materials Project or the Crystallography Open Database and relaxing it with the learned potential PET-OMat"}, "values": {"refractive_index_at_long_wavelengths": 2.96, "electronic_permittivity": 8.76, "refractive_index_at_589_nm": 3.63, "refractive_index_at_589_nm_by_polarisation": {"at 14° from a": 2.97, "along b": 3.47, "at 12° from c": 4.32}, "birefringence_at_long_wavelengths": 0.38, "birefringence_at_589_nm": 1.349, "abbe_number": null, "onset_of_direct_absorption_at_1_per_μm_eV": 0.92, "onset_above_band_gap_eV": 0.28, "onset_of_direct_absorption_at_10_per_μm_eV": 2.23, "direct_absorption_at_589_nm_per_μm": 5.2, "efficiency_of_an_ideal_solar_cell_0.5_μm_thick_by_direct_absorption_percent": 16.6}, "ground_state": {"method": "r²SCAN+rVV10", "program": "dft", "energy_above_hull_meV_per_atom": 0, "magnetic_order": "none"}, "notes_on_the_results": {"notes": ["Every transition is moved up by 0.56 eV, which makes the least direct gap 0.86 eV, as in HSE06. The band gap in HSE06 is 0.64 eV, and without phonons nothing is absorbed between the two.", "The transition across r²SCAN+rVV10's least direct gap, at Γ, is weak: its Kane energy 2|p|²/m is 0.05 eV, as a mean over polarisations. The first transition at that point whose mean Kane energy is 1 eV or more lies 2.46 eV higher.", "Some polarisation reaches 1 per μm at 0.88 eV, and at 1.16 eV all of them do, a spread of 0.28 eV. The first polarisation lies along b and the last nearly perpendicular to the bc plane, 90° apart.", "Up to 8 eV, the mean ε₂, smoothed, has peaks of 1.8 at 1.1 eV, 11 at 2.4 eV, 8.8 at 5.6 eV and 7.6 at 7.6 eV.", "Light of 589 nm lies above the direct gap, so the index there is the real part of a complex one, which we haven't tested and which can change fast with the wavelength. The mean index doesn't rise from 656 nm to 486, where it is 3.23 and 2.61, so it has no Abbe number.", "Sunlight (AM1.5G) offers 61.2 mA/cm² above the band gap of 0.64 eV, of which a film 500 nm thick on a mirror, with no reflection at its front, absorbs 50.2 by direct transitions. With only the radiative loss of a perfect absorber with that gap, a film's efficiency would be 16.6%. That is as uncertain as the absorption near the edge.", "The shift exceeds the gap that it corrects, so the strength of the absorption near the edge is uncertain.", "Spin–orbit coupling, which is left out, narrows the least direct gap by 0.09 eV, and may move the onsets by as much."]}, "run_times": {"this_property": ["HSE06 single point with band energies, 2 runs (10 atoms, 81 k-points, bands at 5 k-points): 44 to 56 s each on 16 vCPUs (AMD EPYC).", "HSE06 single point (10 atoms, 81 k-points): 3.1 min on 16 vCPUs (AMD EPYC).", "r²SCAN+rVV10 single point with independent-particle optics, 2 runs (10 atoms, 144 k-points): 48 s (1 k-point for the optics, 29 empty bands) and 55 min (61 empty bands) on 4 vCPUs (AMD EPYC).", "Together these used 5.0 vCPU-hours."]}}